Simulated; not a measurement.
{"film": "amorphous In–Ga–Zn oxide (In:Ga:Zn = 1:3:2)", "defect": "one added H", "method": "Plane-wave PAW DFT in VASP 6.6.1, with the potentials In_d, Ga_d_GW, Zn, O and H, at 450 eV, in a periodic amorphous cell of about 72 metal atoms, made self-consistent at the one k-point (¼, ¼, ¼). Each run begins with a rough one in PBEsol, which in a charged cell gives a BRMIX warning, as it starts from neutral atoms. Every run is a single point at a structure that r²SCAN relaxed in our DFT code, in a cell that a learned potential had quenched. A defect's structure is a minimum from a search about one site. It needn't be the lowest there, nor its charge the stable one. The cell has one defect for about 100 O, and a uniform background cancels any charge. Its O are matched to the perfect film's by the least movement, which also names any vacant site, and a distance from the defect is from the nearest of that site and its H. The O K edge is the absorption of X-rays by one O's 1s electron, in the dipole approximation, as the mean of three polarisations. The cell is made self-consistent, without spin, with a whole 1s electron or half of one taken from that O and from the cell, in the meta-GGA r²SCAN or LAK. With that density held, the empty levels are found at four special k-points. A line's energy is its level, plus the cost in total energy of the whole hole in the same functional, plus one constant for each method, which puts crystalline ZnO's highest peak at 537.6 eV, the median of seven published spectra, which span 1.1 eV. Lines are Gaussians, 1 eV wide at half height, and there are no vibrations or excitations of a second electron. Everything is for 528 to 548 eV. The edge is where the cross-section first reaches 0.25 Mb, the mean energy is weighted by it, and a peak is a maximum that stands out by 3% of the highest. An initial-state shift is the depth of r²SCAN's 1s level with no hole, less the mean in the perfect cell. For that, the levels of the half of the atoms that lie furthest from the defect are aligned with the perfect cell's. The O is the hydroxyl's, or at a vacancy the one within 4 Å whose level the vacancy changes most, up or down. It's compared with the O at the same site of the perfect film. A film's spectrum would be the mean over all its O. The initial-state shifts aren't corrected for the charged defect's periodic images or background. In, Ga and Zn count as bonded to O within 2.65, 2.35 and 2.5 Å, and to H within 2.45, 2.2 and 2.25, and H to O within 1.3.", "film's_making": "The film is modelled by 8 cubic, periodic and stoichiometric cells of 168 atoms, with no surface and no hydrogen of their own. A learned potential cooled each from a melt, at 10 K/ps from 1,900 to 700 K, at no pressure. r²SCAN relaxed the cells to zero pressure, though a cube keeps a shear stress of about 1 GPa, and aged them: it put a vacancy (neutral, and +2) or a proton at each O, or a hydride beside each metal atom, relaxed, undid that and relaxed again, and kept any form that was over 0.04 eV lower with no O–O or metal–metal bond. A wider search can still find lower ones. A sputtered or ALD film isn't made so, and its structure may differ.", "known_errors": "At three sites in r²SCAN with a whole hole, a 3×3×3 mesh in place of the four k-points changed the cross-section by 1% on average, and moved the edge and peaks by at most 0.1 eV, though a faint peak can come or go. No larger cell was tried, and no second code has repeated a spectrum.", "lab_check": "Six measured peaks of crystalline β-Ga₂O₃, In₂O₃ and Mg(OH)₂ were compared with our nearest ones. On the scale that we had fixed beforehand, from the highest peaks of ZnO and MgO, r²SCAN's with a whole hole were 1.0 eV off on average, or 30% of the peaks' spacing, which misses our bar of 15%. That matched different peaks of MgO, so after seeing the spectra we set the scale here on ZnO alone. On it the miss is 0.5 eV (15%) with a whole hole in either functional, which is no fresh test. Half a hole does as well on the oxides, but gives no separate first peak in the hydroxide. The heights weren't checked, and we found no measured spectrum of a film like these or of a defect.", "series": "O K edges: added H atoms in amorphous In–Ga–Zn oxide (In:Ga:Zn = 1:3:2)", "cell": {"name": "cell 5, site 98", "atoms_with_no_defect": "In12 Ga36 Zn24 O96", "side_Å": 12.89, "film's_density_g/cm³": 5.48}, "charge": "+1", "hydrogen_is": "a hydroxyl", "atoms_within_4_Å_of_the_defect_or_described_below,_by_their_numbers_in_this_cell,_xyz_in_Å": "H 168: 0.00 0.00 0.00; O 90: 0.40 0.59 0.67; O 98: -1.17 -1.37 -0.89; Zn 63: 1.47 -0.78 1.79; O 79: -0.82 0.97 -2.10; O 99: 1.88 -0.55 -1.50; Zn 60: -1.06 -2.12 0.94; In 10: -1.21 1.18 1.92; Ga 20: -2.38 0.09 -1.10; In 5: 0.16 -0.93 -2.55; Ga 24: 2.61 0.84 -0.63; Zn 50: -0.04 2.54 -1.22; O 153: 0.80 -2.46 1.17; O 75: -2.57 1.21 0.35; O 103: -1.60 -0.92 2.50; O 161: 3.00 0.23 1.11; O 102: 1.92 2.39 -1.25; O 150: -0.86 3.54 0.18; O 92: 0.10 2.11 3.32; O 111: 1.23 -0.96 3.65", "O": "atom 90", "is": "a hydroxyl's O", "neighbours_(and_how_many_O_each_metal_has)": "Zn at 2.07 Å (4 O), In at 2.12 Å (5 O); H at 0.974 Å", "from_the_defect_Å": 0.97, "in_the_perfect_film": "Ga at 1.84 Å (4 O), Zn at 2.01 Å (4 O), In at 2.05 Å (5 O)", "moved_from_there_Å": 0.12, "initial-state_shift_in_r²SCAN_eV": 0.34, "of_which_the_change_from_the_perfect_film_eV": 1.04, "absorption_in_the_perfect_film": {"cross-section_in_Mb_at_every_0.5_eV_from_528_eV": {"r²SCAN, whole hole": "0.00 0.00 0.00 0.00 0.00 0.02 0.06 0.13 0.26 0.45 0.55 0.59 0.68 0.75 0.82 0.82 0.90 0.98 0.99 1.09 1.12 0.92 0.74 0.62 0.50 0.42 0.37 0.35 0.30 0.25 0.23 0.26 0.33 0.38 0.36 0.34 0.35 0.34 0.34 0.36 0.38", "r²SCAN, half a hole": "0.00 0.00 0.00 0.00 0.02 0.05 0.09 0.17 0.30 0.42 0.48 0.54 0.57 0.66 0.72 0.74 0.85 0.98 1.14 1.36 1.34 1.20 1.09 0.91 0.74 0.63 0.57 0.49 0.37 0.31 0.31 0.35 0.41 0.41 0.40 0.41 0.40 0.39 0.39 0.41 0.44", "LAK, whole hole": "0.00 0.00 0.00 0.00 0.00 0.02 0.07 0.14 0.28 0.45 0.53 0.57 0.65 0.73 0.81 0.84 0.92 0.96 0.95 1.03 1.05 0.87 0.73 0.60 0.48 0.40 0.36 0.34 0.30 0.25 0.23 0.25 0.32 0.37 0.36 0.33 0.34 0.34 0.34 0.36 0.38"}, "peaks_in_eV_(and_Mb)": {"r²SCAN, whole hole": "537.8 (1.14), 544.6 (0.38)", "r²SCAN, half a hole": "537.7 (1.39)", "LAK, whole hole": "537.8 (1.07), 544.6 (0.37)"}, "edge_eV": {"r²SCAN, whole hole": 531.96, "r²SCAN, half a hole": 531.81, "LAK, whole hole": 531.92}, "mean_energy_eV": {"r²SCAN, whole hole": 538.53, "r²SCAN, half a hole": 538.88, "LAK, whole hole": 538.51}}, "absorption_with_the_defect": {"cross-section_in_Mb_at_every_0.5_eV_from_528_eV": {"r²SCAN, whole hole": "0.00 0.00 0.00 0.00 0.00 0.00 0.00 0.01 0.04 0.10 0.18 0.27 0.38 0.53 0.75 0.96 1.17 1.37 1.32 1.15 1.13 1.28 1.29 1.07 0.73 0.51 0.40 0.36 0.34 0.32 0.34 0.35 0.30 0.24 0.22 0.24 0.27 0.29 0.29 0.31 0.31", "r²SCAN, half a hole": "0.00 0.00 0.00 0.00 0.00 0.00 0.00 0.02 0.06 0.11 0.20 0.29 0.34 0.39 0.46 0.58 0.77 0.87 0.88 0.90 1.13 1.68 2.02 1.72 1.25 0.89 0.70 0.58 0.49 0.49 0.51 0.45 0.36 0.30 0.29 0.31 0.32 0.32 0.34 0.34 0.37", "LAK, whole hole": "0.00 0.00 0.00 0.00 0.00 0.00 0.00 0.01 0.03 0.09 0.16 0.25 0.36 0.51 0.75 0.97 1.16 1.36 1.38 1.21 1.10 1.18 1.21 1.06 0.77 0.54 0.40 0.35 0.33 0.31 0.32 0.34 0.30 0.24 0.22 0.23 0.26 0.28 0.29 0.30 0.31"}, "peaks_in_eV_(and_Mb)": {"r²SCAN, whole hole": "536.6 (1.38), 538.8 (1.31)", "r²SCAN, half a hole": "539.0 (2.02)", "LAK, whole hole": "536.8 (1.40), 538.8 (1.22)"}, "edge_eV": {"r²SCAN, whole hole": 533.4, "r²SCAN, half a hole": 533.27, "LAK, whole hole": 533.5}, "mean_energy_eV": {"r²SCAN, whole hole": 538.88, "r²SCAN, half a hole": 539.58, "LAK, whole hole": 538.88}}, "change_from_the_perfect_film_eV": {"edge": {"r²SCAN, whole hole": 1.44, "r²SCAN, half a hole": 1.46, "LAK, whole hole": 1.59}, "mean energy": {"r²SCAN, whole hole": 0.35, "r²SCAN, half a hole": 0.7, "LAK, whole hole": 0.37}}, "run_times": ["r²SCAN ground state, with core levels and field gradients, in VASP, 2 runs (168 to 169 atoms): 504 to 535 s each on 16 vCPUs (AMD EPYC, Intel Xeon).", "r²SCAN single point with a core hole, and its absorption at that density, in VASP, 2 runs (168 to 169 atoms): 1,553 to 2,035 s each on 16 vCPUs (AMD EPYC, Intel Xeon).", "r²SCAN single point with half a core hole, and its absorption at that density, in VASP, 2 runs (168 to 169 atoms): 1,813 to 2,939 s each on 16 vCPUs (AMD EPYC).", "LAK single point with a core hole, and its absorption at that density, in VASP, 2 runs (168 to 169 atoms): 2,210 to 2,887 s each on 16 vCPUs (AMD EPYC, Intel Xeon).", "LAK ground state, with core levels and field gradients, in VASP, 2 runs (168 to 169 atoms): 1,014 to 1,134 s each on 16 vCPUs (AMD EPYC, Intel Xeon)."]}